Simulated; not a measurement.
{"formula": "CuPd2F6", "space_group": "P4_2/mnm", "property": "magnetic ground state among collinear orders", "method": {"name": "r²SCAN+U (U = 3 eV on Cu)", "program": "dft", "known_error": "It can choose the wrong order, or give one to a crystal that really has none, and on three antiferromagnets of divalent Cu in our tests, r²SCAN with a U made the strongest coupling 1.3 to 1.9 times the measured one. Its competing phases and elements may have used one too. Put on one zero, their energies agreed within 0.13 meV per atom in nine of ten, but about one magnetic run in fifty ended in another state."}, "notes": ["The moments are spins alone, and a site's is that within a sphere whose radius is about 0.4 of its atom's shortest bond.", "A label such as F1 counts that element's sites, in the structure's order.", "Where Cu is beyond divalent, the gap and the moments can be false: r²SCAN with a U gave both to LaCuO₃, whose films are paramagnetic metals (Wang et al., arXiv:2504.07369, 2025)."], "caution": "Some of these results are doubtful; see the notes after them.", "structure": {"cell": {"a": 4.854, "c": 9.958}, "sites": [["Cu", "2a", 0, 0, 0], ["Pd", "4e", 0, 0, 0.3354], ["F", "4f", 0.2804, 0.2804, 0], ["F", "8j", 0.3093, 0.3093, 0.3368]], "relaxed_in": "r²SCAN+U (U = 3 eV on Cu)", "starting_structure": "a calculated one from the Alexandria database"}, "values": {"magnetic_order": "antiferromagnetic", "kind_of_order_is_decided_in_this_method": true, "net_moment_μB_per_formula_unit": 0.0, "site_moments_μB": {"Cu": [0.78, -0.78], "Pd": [1.36, -1.36], "F1": [0.06, -0.06]}, "list_of_orders": [{"order": "the ground state's order (spins opposed in none of the Pd–Pd pairs at 3.36 Å, none of the Cu–Pd pairs at 3.37 Å, all at 3.80 Å and all of the Cu–Cu pairs at 6.10 Å)", "energy_meV_per_magnetic_atom": -53}, {"order": "spins opposed in all of the Pd–Pd pairs at 3.36 Å, half of the Cu–Pd pairs at 3.37 Å, half at 3.80 Å and none of the Cu–Cu pairs at 6.10 Å", "energy_meV_per_magnetic_atom": -39}, {"order": "spins opposed in all of the Pd–Pd pairs at 3.36 Å, half of the Cu–Pd pairs at 3.37 Å, half at 3.80 Å and all of the Cu–Cu pairs at 6.10 Å", "energy_meV_per_magnetic_atom": -39}, {"order": "Cu opposed to Pd (spins opposed in none of the Pd–Pd pairs at 3.36 Å, all of the Cu–Pd pairs at 3.37 Å, all at 3.80 Å and none of the Cu–Cu pairs at 6.10 Å)", "energy_meV_per_magnetic_atom": -32}, {"order": "parallel spins", "energy_meV_per_magnetic_atom": 0}]}, "ground_state": {"method": "r²SCAN+U", "program": "dft", "energy_above_hull_meV_per_atom": 23}, "notes_on_the_results": {"notes": ["By their coarse meshes of k-points, the list's energies can be several meV off.", "Spins are parallel out to 3.34 Å, and opposed in all of the Cu–Pd pairs at 3.80 Å and in all of the Pd–Pd pairs at 3.83 Å. The spins form alternating (100) layers, 2.4 Å apart.", "This is the lowest state found from 22 collinear starts. The list's distances and energies, per Cu or Pd atom, are from rougher runs with fewer k-points, on the structure relaxed from parallel spins. With the two compared states relaxed and with the full k-points, this state lies 59 meV per Cu or Pd atom below parallel spins. The list leaves out further states, from −37 up.", "The electrons with a U may settle in several states, and this is the lowest that a search found in this cell.", "The crystal has moments on Pd, which has no U, and in our tests on such compounds the gap in r²SCAN+U was typically a third of HSE06's."]}}